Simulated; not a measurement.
{"formula": "SrCaTiNbO6", "space_group": "F-43m", "property": "electric field gradients and quadrupole couplings", "method": {"name": "r²SCAN+U (U = 1.4 eV on Ti)", "program": "dft", "known_error": "In our tests on 74 crystals, none a known magnet or with a U, 83 quadrupole couplings lay typically 10% from the measured ones, but small ones can be far off, and in four salts with nearly degenerate d orbitals Fe's Mössbauer splittings were mostly 1.6 to 3 times too large."}, "notes": ["The gradients are for atoms at rest. Vzz is the tensor's principal value of largest size. A coupling is the size of eQVzz/h, for the isotope's tabulated quadrupole moment Q (Stone, IAEA, INDC(NDS)-0833, 2021).", "The remaining notes are on the crystal's structure and ground state.", "r²SCAN+U can choose the wrong magnetic order, or give one to a crystal that really has none."], "caution": "Some of these results are doubtful; see the notes after them.", "values": {"sites": {"Sr": {"Vzz_1e21_V_per_m2": 0.0}, "Ca": {"Vzz_1e21_V_per_m2": 0.0}, "Ti": {"Vzz_1e21_V_per_m2": 0.0}, "Nb": {"Vzz_1e21_V_per_m2": 0.0}, "O": {"Vzz_1e21_V_per_m2": 0.73, "asymmetry": 0.19, "Vzz_axis": "along ⟨110⟩", "isotope": "17O", "quadrupole_coupling_size_MHz": 0.45, "highest_NQR_line_MHz": 0.134}}}, "structure": {"cell": {"a": 7.904}, "sites": [["Sr", "4a", 0, 0, 0], ["Ca", "4b", 0.5, 0.5, 0.5], ["Ti", "4c", 0.25, 0.25, 0.25], ["Nb", "4d", 0.75, 0.75, 0.75], ["O", "24g", 0.0018, 0.25, 0.25]], "relaxed_in": "r²SCAN+U (U = 1.4 eV on Ti)", "starting_structure": "a calculated one from the Materials Project"}, "ground_state": {"method": "r²SCAN+U", "program": "dft", "energy_above_hull_meV_per_atom": 53, "magnetic_order": "ferromagnetic", "kind_of_order_is_decided_in_this_method": false}, "notes_on_the_results": {"notes": ["The run for the nuclei lost most of the crystal's weak moments, so its values aren't those of the magnetic state.", "By Löwdin's projections, O's p orbital along the axis of Vzz holds 1.67 electrons, and the two across it 1.66 each on average. These counts move charge from anions to cations, so they compare only between sites with like neighbours, and to about 0.03 electron. In our tests an imbalance of under 0.2 electron followed the gradient poorly.", "The remaining notes are on the crystal's structure and ground state.", "The magnetic order is undecided, since the lowest states are too close to rank with confidence.", "The crystal comes out as a metal with its U, which suits insulators: a U favours moments, and an order of charges or orbitals that would open a gap can be missed."]}, "run_times": {"this_property": ["r²SCAN+U single point with electric field gradients, 2 runs (10 atoms, spin-polarised): 31 s (12×12×12 k-mesh) and 43 s (15×15×15 k-mesh) on 16 vCPUs (AMD EPYC).", "r²SCAN+U single point (10 atoms, 9×9×9 k-mesh, spin-polarised): 50 s on 4 vCPUs (AMD EPYC).", "Together these used 23 vCPU-minutes."]}}